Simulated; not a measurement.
{"formula": "Al7C3N3", "space_group": "P6_3mc", "property": "Bader charges", "method": {"name": "r²SCAN, with Bader's analysis of the density", "program": "our DFT code", "known_error": "In our tests on over 100 crystals, our DFT code's and VASP's mean charges of an element differed by 0.01 e in the median, and by about 0.3 e at most, in perchlorates, where our DFT code's match a calculation with all the electrons."}, "notes": ["Sites are numbered by element in the order of the structure's list, and are given only where an element's atoms differ by 0.05 e or more.", "A Bader charge is not an oxidation state: in a salt it's usually smaller, and in an alloy it also counts how the atoms share the space.", "Our own script averages the atoms' charges, and gives any maximum of the density on a bond between two like atoms of a non-metal or metalloid to those atoms.", "Electrons between the atoms, as in an electride, count as an atom's unless the density has a maximum there."], "structure": {"cell": {"a": 3.232, "c": 31.858}, "sites": [["Al", "2a", 0, 0, 0], ["Al", "2a", 0, 0, 0.1302], ["Al", "2a", 0, 0, 0.2807], ["Al", "2b", "1/3", "2/3", 0.0726], ["Al", "2b", "1/3", "2/3", 0.2019], ["Al", "2b", "1/3", "2/3", 0.3589], ["Al", "2b", "1/3", "2/3", 0.9206], ["C", "2a", 0, 0, 0.0601], ["C", "2a", 0, 0, 0.3888], ["C", "2b", "1/3", "2/3", 0.1409], ["N", "2a", 0, 0, 0.2231], ["N", "2b", "1/3", "2/3", 0.3012], ["N", "2b", "1/3", "2/3", 0.9773]], "relaxed_in": "r²SCAN", "starting_structure": "a measured one from the Crystallography Open Database"}, "values": {"mean_charges_e": {"Al": 2.42, "C": -3.18, "N": -2.47}, "charges_of_unlike_sites_e": {"Al1": 2.43, "Al2": 2.4, "Al3": 2.47, "Al4": 2.4, "Al5": 2.44, "Al6": 2.4, "Al7": 2.39, "C1": -3.12, "C2": -3.27, "C3": -3.14}, "mean_basin_volumes_Å3": {"Al": 4.1, "C": 19.9, "N": 18.5}}, "ground_state": {"method": "r²SCAN", "program": "our DFT code", "energy_above_hull_meV_per_atom": 110, "magnetic_order": "none"}, "run_times": {"this_property": ["Our DFT code, r²SCAN single point with Bader charges (26 atoms, 450 k-points): 26 s on 16 vCPUs (Intel Xeon)."]}}